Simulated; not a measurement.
{"formula": "RbSr2LaBr8", "space_group": "P2/m", "property": "spin–orbit splittings at the band edges", "method": {"name": "r²SCAN with spin–orbit coupling", "program": "dft", "known_error": "In our tests on 11 semiconductors with no atom heavier than tellurium, r²SCAN's split-off energies were typically 5% under the measured ones (in Carrier and Wei, arXiv:cond-mat/0403409), while its gaps are usually too narrow, and its spin splittings have had only one test against measurement (Sakano et al., arXiv:1205.3005)."}, "notes": ["The bands, and so the gap, were made self-consistent with spin–orbit coupling, with no atom moved.", "The crystal has an inversion, which with time reversal keeps every level twofold, so no band's spins are split.", "Coordinates of k are in the reciprocal axes of the conventional cell.", "The remaining notes are on the crystal's structure and ground state.", "The gap of a halide in r²SCAN+rVV10 is typically 25 to 35% too narrow, by our tests."], "structure": {"cell": {"a": 6.93, "b": 9.433, "c": 7.094, "beta": 90.06}, "sites": [["Rb", "1a", 0, 0, 0], ["Sr", "2l", 0.5, 0.2463, 0.5], ["La", "1b", 0, 0.5, 0], ["Br", "2m", 0.2557, 0, 0.6161], ["Br", "2n", 0.2489, 0.5, 0.6523], ["Br", "4o", 0.2561, 0.2803, 0.1461]], "relaxed_in": "r²SCAN+rVV10", "starting_structure": "a calculated one from the Alexandria database"}, "values": {"r²SCAN_gap_without_the_coupling_eV": 3.91, "r²SCAN_gap_with_the_coupling_eV": 3.78, "valence_top_at": "Γ", "conduction_bottom_at": "near k = (0.17, 0.5, −0.33)", "valence_spin_splitting_meV": 0, "valence_spin_splitting_coefficient_α_eV_Å": 0, "conduction_spin_splitting_meV": 0, "conduction_spin_splitting_coefficient_α_eV_Å": 0}, "ground_state": {"method": "r²SCAN+rVV10", "program": "dft", "energy_above_hull_meV_per_atom": 99, "magnetic_order": "none"}, "notes_on_the_results": {"notes": ["Without the coupling, neither edge is a threefold level that lies clear of the other bands, so no split-off energy is given."]}, "run_times": {"this_property": ["r²SCAN single point, 2 runs (12 atoms): 8 s (24 k-points) and 16 s (96 k-points) on 4 vCPUs (Intel Xeon).", "r²SCAN single point with band energies, 2 runs (12 atoms, 24 k-points): 6 s (bands at 40 k-points) and 11 s (bands at 66 k-points) on 16 vCPUs.", "r²SCAN single point with band energies (12 atoms, 24 k-points, bands at 20 k-points): 23 s on 4 vCPUs (Intel Xeon).", "r²SCAN+SOC single point with band energies (12 atoms, 24 k-points, with a search for the band edges over many further k-points): 17 s on 16 vCPUs (Intel Xeon).", "Together these used 12 vCPU-minutes."]}}